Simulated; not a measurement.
{"formula": "Sc2Pd3Sn2", "space_group": "R3m", "property": "electric field gradients and quadrupole couplings", "method": {"name": "r²SCAN", "program": "our DFT code", "known_error": "In our tests on 74 crystals, 83 quadrupole couplings of various elements lay typically 10% from the measured ones, and within 25% four times in five, though small ones can be far off."}, "notes": ["The gradients are for atoms at rest. Vzz is the tensor's principal value of largest size. A coupling is the size of eQVzz/h, for the isotope's tabulated quadrupole moment Q (Stone, IAEA, INDC(NDS)-0833, 2021). A site's number counts its element's sites in the structure's order.", "Spin–orbit coupling is left out, which can move the gradients at and beside Sn. In our tests it moved some heavy elements' by next to nothing, and Bi's in Bi₂Se₃ by over half."], "caution": "Some of these results are doubtful; see the notes after them.", "structure": {"cell": {"a": 4.567, "c": 22.297}, "sites": [["Sc", "3a", 0, 0, 0], ["Sc", "3a", 0, 0, 0.4914], ["Pd", "3a", 0, 0, 0.1218], ["Pd", "3a", 0, 0, 0.6206], ["Pd", "3a", 0, 0, 0.8723], ["Sn", "3a", 0, 0, 0.2488], ["Sn", "3a", 0, 0, 0.7443]], "relaxed_in": "r²SCAN", "starting_structure": "a guess, made by putting other elements into another crystal's structure, and relaxing or resizing it with learned potentials"}, "values": {"sites": {"Sc1": {"Vzz_1e21_V_per_m2": -3.05, "asymmetry": 0.0, "Vzz_axis": "along c (towards a neighbouring Pd)", "isotope": "45Sc", "quadrupole_coupling_size_MHz": 16.2, "highest_NQR_line_MHz": 3.48}, "Sc2": {"Vzz_1e21_V_per_m2": 2.88, "asymmetry": 0.0, "Vzz_axis": "along c (towards a neighbouring Pd)", "isotope": "45Sc", "quadrupole_coupling_size_MHz": 15.3, "highest_NQR_line_MHz": 3.29}, "Pd1": {"Vzz_1e21_V_per_m2": 1.4, "asymmetry": 0.0, "isotope": "105Pd", "quadrupole_coupling_size_MHz": 22.4, "highest_NQR_line_MHz": 6.71}, "Pd2": {"Vzz_1e21_V_per_m2": -0.73, "asymmetry": 0.0, "isotope": "105Pd", "quadrupole_coupling_size_MHz": 11.7, "highest_NQR_line_MHz": 3.52}, "Pd3": {"Vzz_1e21_V_per_m2": 0.59, "asymmetry": 0.0, "isotope": "105Pd", "quadrupole_coupling_size_MHz": 9.38, "highest_NQR_line_MHz": 2.81}, "Sn1": {"Vzz_1e21_V_per_m2": 1.14, "asymmetry": 0.0}, "Sn2": {"Vzz_1e21_V_per_m2": 0.1, "asymmetry": 0.0}}}, "ground_state": {"method": "r²SCAN", "program": "our DFT code", "energy_above_hull_meV_per_atom": 0, "magnetic_order": "none"}, "notes_on_the_results": {"notes": ["The gradient at Pd1, Pd2 and Pd3 is what is left of large parts that cancel. In our repeats of gradients over 0.3 × 10²¹ V/m² that passed our other checks, our DFT code's and VASP's sizes differed by over a quarter at 3 of 36 sites of Pd and 12 of 55 of Pt.", "At Pd1, Pd2, Pd3, Sn1 and Sn2, a coarser mesh of k-points may change the gradient by up to a quarter, or by 0.04 × 10²¹ V/m² where it is small."]}, "run_times": {"this_property": ["Our DFT code, r²SCAN single point with electric field gradients (7 atoms, 2,916 k-points): 20 s on 16 vCPUs (AMD EPYC).", "Our DFT code, r²SCAN single point with electric field gradients (7 atoms, 1,372 k-points): 20 s on 4 vCPUs (AMD EPYC).", "Together these used 6.7 vCPU-minutes."]}}